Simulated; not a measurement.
{"formula": "C4H5AgN4O3", "space_group": "P2_1", "property": "band gap", "method": {"name": "HSE06, without phonons or spin–orbit coupling, but for the values that name the coupling", "program": "dft", "known_error": "In our tests on 80 compounds of Cu or Ag, HSE06 missed the measured gap by 0.35 eV on average, and was usually too narrow."}, "notes": ["Coordinates of k are in the reciprocal axes of the conventional cell."], "structure": {"cell": {"a": 3.482, "b": 15.389, "c": 12.691, "beta": 97.88}, "sites": [["Ag", "2a", 0.0377, 0.0009, 0], ["Ag", "2a", 0.4139, 0.8717, 0.4875], ["C", "2a", 0.2164, 0.0206, 0.7675], ["C", "2a", 0.2595, 0.5197, 0.777], ["C", "2a", 0.2855, 0.9912, 0.6694], ["C", "2a", 0.3321, 0.3818, 0.8459], ["C", "2a", 0.3806, 0.4906, 0.6846], ["C", "2a", 0.4151, 0.8887, 0.8402], ["C", "2a", 0.4896, 0.858, 0.7396], ["C", "2a", 0.4639, 0.3514, 0.7517], ["O", "2a", 0.0675, 0.7733, 0.9947], ["O", "2a", 0.0401, 0.2582, 0.4696], ["O", "2a", 0.1269, 0.6657, 0.4147], ["O", "2a", 0.1352, 0.1203, 0.4497], ["O", "2a", 0.1595, 0.154, 0.0811], ["O", "2a", 0.2092, 0.6492, 0.0717], ["N", "2a", 0.0393, 0.6927, 0.995], ["N", "2a", 0.0158, 0.1799, 0.5023], ["N", "2a", 0.23, 0.4636, 0.8574], ["N", "2a", 0.2756, 0.9673, 0.8528], ["N", "2a", 0.3718, 0.2779, 0.2703], ["N", "2a", 0.4317, 0.7685, 0.2567], ["N", "2a", 0.4134, 0.9104, 0.6539], ["N", "2a", 0.4774, 0.4072, 0.6702], ["H", "2a", 0.1088, 0.0853, 0.7789], ["H", "2a", 0.1796, 0.5866, 0.7878], ["H", "2a", 0.2323, 0.0331, 0.6003], ["H", "2a", 0.3232, 0.7464, 0.3224], ["H", "2a", 0.2782, 0.2595, 0.3396], ["H", "2a", 0.299, 0.2409, 0.2043], ["H", "2a", 0.3053, 0.3368, 0.9099], ["H", "2a", 0.3977, 0.5347, 0.6192], ["H", "2a", 0.3991, 0.73, 0.191], ["H", "2a", 0.4656, 0.8462, 0.9084]], "relaxed_in": "r²SCAN+rVV10", "starting_structure": "a measured one from the Crystallography Open Database"}, "values": {"band_gap_eV": 3.3, "gap_type": "indirect", "valence_top_at": "zone-boundary point k = (0, 0, 0.5)", "conduction_bottom_at": "zone-boundary point k = (0.5, 0, −0.5)", "least_direct_gap_eV": 3.46, "least_direct_gap_at": "zone-boundary point k = (0.5, 0, −0.5)", "band_gap_with_spin_orbit_eV": 3.28}, "ground_state": {"method": "r²SCAN+rVV10", "program": "dft", "energy_above_hull_meV_per_atom": 422, "band_gap_eV": 2.3, "magnetic_order": "none"}, "notes_on_the_results": {"notes": ["The gap with spin–orbit coupling is HSE06's, less the 0.02 eV that the coupling takes from the gap in r²SCAN on this structure."]}, "run_times": {"this_property": ["HSE06 single point with band energies (68 atoms, 20 k-points, bands at 6 k-points): 80 s on 32 vCPUs (AMD EPYC).", "r²SCAN single point, 2 runs (68 atoms): 17 s (16 k-points) and 35 s (60 k-points) on 16 vCPUs (AMD EPYC).", "r²SCAN single point with band energies, 2 runs (68 atoms, 16 k-points): 27 s (bands at 15 k-points) and 47 s (bands at 57 k-points) on 16 vCPUs (AMD EPYC).", "r²SCAN+SOC single point with band energies (68 atoms, 16 k-points, with a search for the band edges over many further k-points): 4.6 min on 16 vCPUs (AMD EPYC).", "Together these used 2.5 vCPU-hours.", "Of these, the runs added for a study of the band edges with spin–orbit coupling (methods run: r²SCAN, r²SCAN+SOC) used 1.8 vCPU-hours.", "A calculation may also rest on runs that weren't added for it."]}}